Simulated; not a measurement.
{"step": "Al(N(CH3)2)2I* → Al(N(CH3)2)2* + I*", "face": "Al₃Sc(111)", "about": "Part of a network of reactions for the thermal atomic layer deposition of Al3Sc on itself. The slab was cut from the crystal at rev-vdW-DF2's lattice (a = 4.094 Å), and is 7.3 Å thick, with its lowest 50% of atoms held and Al and Sc outermost. In rev-vdW-DF2 it had the lowest surface energy of 9 endings of 5 low-index faces that aren't polar, each in its smallest cell, at chemical potentials midway between those of the film's equilibria with its two neighbouring solids. In rev-vdW-DF2's tests of this slab with Cl, CO and an adatom, a finer k-mesh than the energies' moved an energy of adsorption by up to 0.03 eV (2.3%), a wider cell (where the site was the same) by 0.04 eV (2.8%), and more held layers by 0.11 eV (7.6%), where the percentages are of those energies' mean size.", "method": "Plane-wave PAW DFT in our DFT code. rev-vdW-DF2 made the structures and vibrations, from starts that learned potentials proposed, and r²SCAN+rVV10, optB88-vdW and RPBE are single points on those structures. optB88-vdW is close kin to rev-vdW-DF2, so their agreement shows little, and RPBE has no dispersion, so it binds large fragments too weakly. A star marks what is adsorbed. Each fragment is alone in its cell on a clean face, where a film that grows is crowded and rough. Energies are electronic, with no zero-point energy unless they say so. The slab is Al48Sc16, with its lowest 32 atoms held, in a cell of 1.16 nm² by 25 Å, with a dipole correction. Its k-mesh is 2×2 shifted for structures and 3×3 shifted for energies, which are extrapolated from a Gaussian smearing of 0.2 eV. Each energy had a search for lower electronic states. rev-vdW-DF2's also tested for a magnet, and the other methods have spin only where it found one. Wavenumbers are with the slab held still, so by the reduced mass the stretch of a bond to one of its atoms is too low, by up to about half where that atom is much the lighter. Reactants and products are each at their lowest found, and apart, from runs that aren't among those timed here. Free molecules and solids were relaxed in rev-vdW-DF2 too, in cells and meshes of their own, and each method has one cutoff for them and the slab. Atoms count as bonded within 1.22 times the sum of their covalent radii plus 0.1 Å, and hollows of different stacking aren't told apart.", "search": "The learned potential PET-MAD began 18 scans and 40 guesses with the bonds half made, and refined the lowest, which it also tried at 24 other places. Another learned potential climbed from 32 copies of the lowest tops. DFT tried 4 of the lowest paths, and a lower one may exist. Moves between sites and conformers are taken to be faster than the step. One calculator jumped between all these structures, which is the likely cause of any warning on its trajectory's energy.", "known_errors": ["Against 15 barriers of small molecules on Ru, Rh, Ir and NiAl, derived from measurements (three are those of functionals that match molecular beams, one of them RPBE), the mean absolute error was 0.41 eV (46% of the mean size) in rev-vdW-DF2, 0.50 (55%) in r²SCAN+rVV10, 0.35 (39%) in optB88-vdW and 0.16 (18%) in RPBE. On average rev-vdW-DF2 put the 7 from the gas 0.56 eV (77%) too low, the 5 splittings on the surface 0.29 eV (31%) too low and the 3 recombinations 0.28 eV (22%) too high. In rev-vdW-DF2, 29 differences between them of over 0.2 eV (0.87 on average) were 58% off, and 86% had the right sign. So rev-vdW-DF2 missed our pass mark (0.2 eV and 25%, with differences under 50% off and 85% right in sign). RPBE met it. Trends between faces are barely tested. No measured case had a halogen, a precursor or a large ligand, or was on Mo or a silicide.", "In all 26 whole reactions that were checked against tabulated enthalpies (of metal halides, carbonyls and RuO₄), all four methods put the way from the gaseous precursor to the film too far uphill, by a mean 1.6 to 1.9 eV a molecule (47% to 57% of the mean size). Their spread doesn't show this error, and how it's shared among the steps is unknown.", "A random 162 steps were searched again on PET-MAD alone, about three times as hard and from another seed. In rev-vdW-DF2 its top was over 0.1 eV lower (about 14% of a typical barrier) in 24, and that much higher in 11. Only 10 of the lower ones were converged saddles that lead to the products, and those were at most 0.5 eV lower.", "As a test of the program alone, VASP made r²SCAN+rVV10 single points on the same structures for 1099 steps of smaller fragments without spin. Its barriers differed from our DFT code's by a mean 0.004 eV (0.6% of their mean size), and by at most 0.03."], "outcome": "On the lowest proposed path DFT found no saddle, and its start relaxed straight to the products. The top is no stationary point: DFT relaxed it with its reacting coordinates held where PET-MAD's path was highest, and with springs on any other bond within the adsorbate that was about to part.", "top_above_the_reactants_eV": {"rev-vdW-DF2": 0.02, "r²SCAN+rVV10": 0.08, "optB88-vdW": 0.06, "RPBE": -0.1, "range": "0.18 eV, of values near zero (0.06 eV without RPBE)"}, "top_above_the_free_molecule_eV": {"rev-vdW-DF2": -2.18, "r²SCAN+rVV10": -2.22, "optB88-vdW": -2.23, "RPBE": -0.68, "range": "1.55 eV, 85% of their mean size (0.05 eV without RPBE)", "signs": "agree"}, "reaction_energy_eV": {"rev-vdW-DF2": -0.17, "r²SCAN+rVV10": -0.14, "optB88-vdW": -0.11, "RPBE": -0.44, "range": "0.33 eV, 153% of their mean size (0.06 eV without RPBE)", "signs": "agree"}, "rates": {"about": "By transition-state theory, at kT/h over the highest in free energy of the top and the two sides, with no tunnelling, diffusion or count of equivalent paths. Where two fragments meet, a constant is per site, and is to be multiplied by both coverages. The adsorbate's atoms vibrate harmonically on a rigid slab, with imaginary modes and those under 50 cm⁻¹ raised to that, which understates the entropy of what is loosely bound.", "°C": [200, 300, 400], "forward": "In every method its free energy only falls, so it's at the theory's ceiling of kT/h, about 1e13 per s.", "backward": {"rev-vdW-DF2_zero_point_change_to_the_top_eV": -0.01, "rev-vdW-DF2_prefactor_over_the_top_at_300_°C_per_s": "1.2e+12", "log10_rate_constant_per_s": {"rev-vdW-DF2": [9.0, 9.4, 9.7], "r²SCAN+rVV10": [9.2, 9.6, 9.8], "optB88-vdW": [9.6, 9.9, 10.1], "RPBE": [6.0, 6.9, 7.6], "range": [3.6, 3.0, 2.5], "range_without_RPBE": [0.6, 0.5, 0.4]}}, "from_the_gas": {"about": "Of an ideal gas that is trapped at every collision, and then either leaves or takes this step, on 15 sites a nm².", "collisions_per_site_and_s_at_10_Pa": [5200.0, 4700.0, 4400.0], "log10_chance_per_collision": {"rev-vdW-DF2": [0.0, 0.0, 0.0], "r²SCAN+rVV10": [0.0, 0.0, 0.0], "optB88-vdW": [0.0, 0.0, 0.0], "RPBE": [-1.5, -2.3, -2.9], "range": [1.5, 2.3, 2.9], "range_without_RPBE": [0.0, 0.0, 0.0]}}}, "in_rev-vdW-DF2": {"apart": {"Al(N(CH3)2)2I*": "Al to 2 Al and 1 Sc; N to 1 Sc; N to 1 Al", "Al(N(CH3)2)2*": "Al to 2 Al and 1 Sc; N to 1 Sc", "I*": "I to 2 Al and 1 Sc"}, "along_the_path": {"top": {"eV_against_the_top_on_the_structures_mesh": 0.0, "parting_Al1–I20_Å": 3.1, "bonded": "Al to 2 Al and 1 Sc; N to 1 Sc; I to 1 Al and 1 Sc"}, "after": {"eV_against_the_top_on_the_structures_mesh": -0.12, "parting_Al1–I20_Å": 4.01, "bonded": "Al to 2 Al and 1 Sc; N to 1 Sc; I to 1 Al and 1 Sc"}}, "at_the_top": {"bonds_to_the_slab_Å": {"Al1–Al(s)": [2.67, 2.79], "Al1–Sc(s)": [2.93], "N15–Sc(s)": [2.39], "I20–Sc(s)": [2.98], "I20–Al(s)": [3.13]}, "own_bonds_Å": {"Al1–N6": 1.8, "C2–N6": 1.45, "N6–C7": 1.45, "Al1–N15": 1.9, "C11–N15": 1.47, "N15–C16": 1.48, "Al1–I20": 3.1}, "bader_charge_e": -0.68, "bader_charges_e": {"Al1": 1.57, "C2": 0.35, "N6": -1.39, "C7": 0.36, "C11": 0.31, "N15": -1.39, "C16": 0.3, "I20": -0.63}, "work_function_eV": {"clean": 4.43, "with_it": 4.08}, "d_band_centre_of_the_bonded_atoms_when_clean_eV": 1.95, "largest_move_of_a_slab_atom_Å": 0.25, "wavenumbers_cm-1": "18 41 54 61 65 74 79 105 106 150 170 174 181 218 223 249 262 282 285 354 367 419 530 629 900 968 1021 1047 1072 1076 1091 1116 1124 1154 1205 1247 1380 1385 1394 1408 1410 1412 1420 1425 1436 1442 1451 1462 2843 2854 2863 2874 2882 2891 2910 2922 2926 2980 2987 2989", "structure_Å": "Al1 0.00 0.00 2.13; C2 -0.42 -0.53 4.87; H3 0.11 -1.19 5.57; H4 0.07 0.46 4.90; H5 -1.45 -0.39 5.26; N6 -0.42 -1.07 3.52; C7 -1.09 -2.35 3.48; H8 -0.62 -3.08 4.17; H9 -1.03 -2.78 2.46; H10 -2.17 -2.28 3.75; C11 1.30 2.46 3.05; H12 1.14 2.38 4.14; H13 0.43 2.98 2.61; H14 2.19 3.10 2.89; N15 1.49 1.13 2.44; C16 2.60 0.46 3.15; H17 2.73 -0.57 2.78; H18 2.40 0.41 4.24; H19 3.55 1.00 3.00; I20 -2.58 1.69 2.48; Sc(s) 1.74 1.10 0.06; Al(s) -1.10 1.07 -0.20; Al(s) 0.34 -1.47 -0.07; Sc(s) -4.00 1.12 -0.07"}}, "notes": ["No barrier was sought between the gas and its adsorbed state.", "In RPBE the top lies below the reactants or the products, so the barrier is only the rise to the higher of those."], "run_times": ["a search for a fragment's poses with the learned potential PET-MAD (84 atoms): 301 s on 16 vCPUs (AMD EPYC).", "a search for a step's saddles with the learned potential PET-MAD (84 atoms): 599 s on 16 vCPUs (AMD EPYC).", "rev-vdW-DF2 search for a saddle and its ends in our DFT code, with the learned potential PET-MAD choosing the steps, 2 runs (84 atoms): 422 to 608 s each on 16 vCPUs (AMD EPYC, Intel Xeon).", "rev-vdW-DF2 relaxation of a slab in our DFT code (64 atoms): 17 s on 16 vCPUs (AMD EPYC).", "rev-vdW-DF2 single point on a slab in our DFT code, with a search for lower electronic states, 3 runs (64 to 84 atoms): 14 to 130 s each on 16 vCPUs (AMD EPYC).", "r²SCAN+rVV10 single point on a slab in our DFT code, with a search for lower electronic states, 2 runs (64 to 84 atoms): 59 to 73 s each on 16 vCPUs (AMD EPYC).", "optB88-vdW single point on a slab in our DFT code, with a search for lower electronic states, 2 runs (64 to 84 atoms): 23 to 31 s each on 16 vCPUs (AMD EPYC).", "RPBE single point on a slab in our DFT code, with a search for lower electronic states, 2 runs (64 to 84 atoms): 12 to 19 s each on 16 vCPUs (AMD EPYC).", "searches for saddles and their ends with a learned potential, and not DFT (84 atoms): 29 s on one shared H100.", "rev-vdW-DF2 force constants of an adsorbate by finite differences in our DFT code, 4 runs (84 atoms): 223 to 289 s each on 16 vCPUs (AMD EPYC)."]}